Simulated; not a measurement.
{"formula": "ScMg2Au2Zn2", "space_group": "R-3m", "property": "optical response and colour of a metal", "method": {"name": "r²SCAN", "program": "dft", "known_error": "In our tests on 21 metals, its reflectance near 633 nm missed the measured one by 4 percentage points in the median, but by 19 to 28 in copper, TiN and AuAl₂, and in an earlier test by 38 in VN."}, "notes": ["The spectrum is that of independent particles, without local fields or spin–orbit coupling. The free electrons' damping isn't calculated, but taken as 0.1 eV. The transitions between bands are smeared by 0.1 eV, and their lifetimes, which would smooth peaks and dips, are left out.", "A reflectance is a flat surface's at normal incidence, and the colour is that of its mirror reflection in daylight. They and ε are means over polarisations. The film is free-standing and has that mean ε, and the sunlight is AM1.5G. The sphere is far smaller than the wavelength, and a value for a range is a mean over photon energy. The dip is the lowest clear local minimum from 390 to 750 nm, and its place is only rough.", "r²SCAN puts the filled d bands of Au too high, so any transitions from them begin too low, in a true metal by some tenths of an eV.", "The lowest plasmon is taken as the first energy at which ε₁ rises through zero with an ε₂ under 2, or under 5 if that zero is sharp. The strongest peak of energy loss can lie far higher. Over 8 eV ε₁ often grazes zero, so the plasmon can be many eV wide, and another zero could have counted. Its energy hasn't been tested against measurement."], "values": {"unscreened_plasma_energy_of_free_electrons_eV": 4.71, "least_unscreened_plasma_energy_over_polarisations_eV": 2.91, "polarisation_of_plasmon_and_onset": "across c", "lowest_plasmon_eV": 11.61, "interband_onset_eV": null, "reflectance_percent": {"450 nm": 47, "550 nm": 50, "633 nm": 58, "650 nm": 61}, "permittivity_at_633_nm": {"ε1": -7.0, "ε2": 13}, "dip_in_reflectance": {"wavelength_nm": 430, "reflectance_percent": 43}, "interband_ε2": {"0.5 eV": 65, "0.75 eV": 38, "1 eV": 25, "1.25 eV": 32, "1.5 eV": 24, "2 eV": 13, "3 eV": 10, "5 eV": 7.3}, "plasmonic_quality_−ε1/ε2_at_633_nm": 0.53, "colour_CIELAB": {"L*": 76, "a*": 4, "b*": 4, "C*": 6}, "sunlight_absorbed_by_an_opaque_piece_percent": 37, "daylight_through_a_10_nm_film_percent": 35, "width_of_hyperbolic_range_eV": 0.0, "absorption_of_a_small_sphere_in_water_um2_per_um3": {"400 to 700 nm": 22, "700 to 1350 nm": 4.8}, "mean_interband_ε2_from_800_to_2500_nm": 34}, "structure": {"cell": {"a": 4.491, "c": 21.793}, "sites": [["Sc", "3a", 0, 0, 0], ["Mg", "6c", 0, 0, 0.1327], ["Au", "6c", 0, 0, 0.26], ["Zn", "6c", 0, 0, 0.3966]], "relaxed_in": "r²SCAN", "starting_structure": "a calculated one from the Alexandria database"}, "ground_state": {"method": "r²SCAN", "program": "dft", "energy_above_hull_meV_per_atom": 34, "magnetic_order": "none"}, "notes_on_the_results": {"notes": ["The free electrons' plasma energy is 4.71 eV (5.4 across c and 2.9 along c). The plasmon is given for light polarised across c, where the crystal conducts best. That polarisation's ε₁ first rises through zero at 2.31 eV, but with an ε₂ of 8.4 that is too damped to count as a plasmon. The lowest zero that is sharp, or has little loss, is the plasmon at 11.61 eV.", "Up to 8 eV, the mean ε₂ of the transitions between bands has a local peak of 14 at 3.5 eV. For light polarised across c, the ε₂ of the transitions between bands is already over 1 at 0.3 eV, the lowest energy that is looked at, so no onset is given. A clear window, in which it stays under 1 just above the plasmon, is looked for only where the plasmon lies under 5 eV.", "At 633 nm, by axis, ε is −4.5 + 8.0i across c and −12 + 24i along c. Depending on the polarisation, it reflects 54% across c and 67% along c, a contrast of 14 points by the unrounded values.", "The absorption of a small sphere of it in water has no strong, clear peak between 0.5 and 5 eV, but rises to 71 μm² per μm³ by 5 eV. The sphere's plasmon needs ε₁ near −3.5 and a small ε₂.", "From 2.31 eV to 3.51 eV, ε₁ is negative for one polarisation and positive for another, and that is the widest of several such stretches. But to count as hyperbolic it has to be larger in size than ε₂ in both, and no such range is 0.05 eV wide. Within that stretch it comes nearest at 2.96 eV, where ε is 3.9 + 10i across c and −5.2 + 8.9i along c."]}, "run_times": {"this_property": ["r²SCAN single point with independent-particle optics (7 atoms, 500 k-points, 91 bands, k·p interpolation between the k-points): 56 s on 4 vCPUs (AMD EPYC)."]}}